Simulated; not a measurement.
{"formula": "InVCl2F", "space_group": "P4/mmm", "property": "effective masses", "method": {"name": "r²SCAN+U without spin–orbit coupling or phonons, as the bare bands' conductivity masses, averaged over each edge's carriers at 300 K", "program": "The DFT code and BoltzTraP2 26.3.1"}, "notes": ["A carrier's mass is the harmonic mean over directions.", "The distance to the next band is the least at one k-point, among the states within 0.1 eV of the edge.", "Spin–orbit coupling on its heavy atoms can change the masses markedly.", "The moments are held in their order, which a real crystal may have lost at 300 K. Another order, even of nearly the same energy, can halve or double a heavy mass.", "These masses can depend strongly on the U, and with the same U two codes differed by a quarter in one of our tests. Real carriers in such a crystal may hop as small polarons, which are left out.", "The remaining notes are on the crystal's structure and ground state.", "In our tests on five chlorides and bromides, the gap in r²SCAN with a U was up to 1.5 eV too narrow. We have tested no fluoride, whose gap may be several eV too narrow.", "r²SCAN+U can choose the wrong magnetic order, or give one to a crystal that really has none."], "caution": "Some of these results are doubtful; see the notes after them.", "values": {"electron_mass_mₑ": 0.29, "electron_masses_by_direction_mₑ": {"in the ab plane": 0.4, "along c": 0.19}, "electron_density_of_states_mass_mₑ": 0.3, "effective_density_of_conduction_states_at_300_K_per_cm3": 4.1e+18, "distance_to_the_next_conduction_band_of_its_spin_eV": 0.98, "hole_mass_mₑ": 9.6, "hole_masses_by_direction_mₑ": {"in the ab plane": 10, "along c": 8.5}, "hole_density_of_states_mass_mₑ": 19, "effective_density_of_valence_states_at_300_K_per_cm3": 2.1e+21, "distance_to_the_next_valence_band_of_its_spin_eV": 0.0}, "structure": {"cell": {"a": 5.083, "c": 4.082}, "sites": [["In", "1a", 0, 0, 0], ["V", "1d", 0.5, 0.5, 0.5], ["Cl", "2e", 0, 0.5, 0.5], ["F", "1c", 0.5, 0.5, 0]], "relaxed_in": "r²SCAN+U (U = 1 eV on V)", "starting_structure": "a calculated one from the Alexandria database"}, "ground_state": {"method": "r²SCAN+U", "program": "dft", "energy_above_hull_meV_per_atom": 66, "magnetic_order": "antiferromagnetic"}, "notes_on_the_results": {"notes": ["The magnetic cell is twice as large as the crystal's primitive cell. That folds the bands, so the next band can be the same one, brought from another wavevector."], "on_the_method": {"known_error": "We have no test on magnets or on bands as narrow as its holes', whose masses depend strongly on the functional and the U, and whose real carriers often hop as small polarons."}}, "run_times": {"this_property": ["r²SCAN+U single point with band energies, 6 runs (10 atoms, 192 k-points, spin-polarised): from 11 s (bands at 65 k-points) to 51 s (bands at 165 k-points) on 16 vCPUs (Intel Xeon), summing to 2.6 min.", "r²SCAN+U single point with band energies (10 atoms, 192 k-points, bands at 1 k-point, spin-polarised): 14 s on 4 vCPUs (Intel Xeon).", "BoltzTraP2, band interpolation and Boltzmann transport (10 atoms, 8 bands, 307 irreducible k-points): 16 s on 4 vCPUs (AMD EPYC).", "Together these used 44 vCPU-minutes."]}}